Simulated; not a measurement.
{"formula": "Cs4KI5", "space_group": "I4/mmm", "property": "orbital make-up of the electronic states", "method": {"name": "r²SCAN+rVV10, with Löwdin's projections of the states", "program": "our DFT code", "known_error": "In our tests on 61 crystals, our DFT code and VASP agreed within 0.05 eV on a centre and 1 point on a share nine times in ten, but another choice of orbitals often changes a share by 10 to 60% of itself, and typically moves a centre by 0.1 eV, or by 0.3 for an early metal's d and 0.7 for a metal's p."}, "notes": ["Our DFT code projects the states on free atoms' orbitals, made orthogonal by Löwdin's method, and our own script averages over energy, so counts and shares are approximate.", "A shell's centre is the mean energy of the middle 80% of its filled states, over all its element's atoms, and its marks are the means around their 10% and 90% points. Its count includes its share of the bonds, so a formally empty shell has one too.", "Energies are from the valence-band top, and states are counted down to −17 eV. A shell may have gaps between its marks, so its centre is a mean and needn't be a level. Weight in a distant band can pull a mark far out, and the centre too.", "The shares of the highest filled and the lowest empty state are means over any states that are degenerate with them. Those within 0.3 eV can differ, since a flatter band nearby can outweigh that state.", "The empty d shell of Cs isn't projected on, so the other atoms' shares take in part of that weight.", "These states are calculated without spin–orbit coupling, which would split Cs 5p and I 5p.", "The remaining notes are on the crystal's structure and ground state.", "The gap of a halide in r²SCAN+rVV10 is typically 25 to 35% too narrow, by our tests.", "With spin–orbit coupling a gap in r²SCAN+rVV10 is usually too narrow, so it needn't be nearer the real one than the gap without."], "caution": "Some of these results are doubtful; see the notes after them.", "values": {"filled_shells": {"Cs 5p": {"electrons_per_atom": 6.0, "centre_eV": -6.85, "lower_mark_eV": -7.0, "upper_mark_eV": -6.7}, "K 3p": {"electrons_per_atom": 6.0, "centre_eV": -12.51, "lower_mark_eV": -12.5, "upper_mark_eV": -12.5}, "I 5p": {"electrons_per_atom": 5.8, "centre_eV": -0.4, "lower_mark_eV": -0.8, "upper_mark_eV": -0.1}}, "shares_within_0.3_eV_of_the_valence_band_top_percent": {"I 5p": 97, "the rest": 3}, "shares_within_0.3_eV_of_the_conduction_band_bottom_percent": {"I 5p": 2, "the rest": 98}, "shares_of_the_highest_filled_state_percent": {"I 5p": 98, "the rest": 2}, "shares_of_the_lowest_empty_state_percent": {"the rest": 100}}, "structure": {"cell": {"a": 5.36, "c": 37.693}, "sites": [["Cs", "4e", 0, 0, 0.1977], ["Cs", "4e", 0, 0, 0.4011], ["K", "2a", 0, 0, 0], ["I", "2b", 0, 0, 0.5], ["I", "4e", 0, 0, 0.0946], ["I", "4e", 0, 0, 0.2994]], "relaxed_in": "r²SCAN+rVV10", "starting_structure": "a calculated one from the Alexandria database"}, "ground_state": {"method": "r²SCAN+rVV10", "program": "our DFT code", "energy_above_hull_meV_per_atom": 47, "magnetic_order": "none"}, "notes_on_the_results": {"notes": ["The highest energy at which Cs 5p holds most of the states is −6.69 eV, and the next band begins 5.70 eV above that. The highest energy at which K 3p holds most of the states is −12.49 eV, and the next band begins 1.75 eV above that.", "The rest of the states lies in shells that aren't named, such as most elements' outer s, or in no orbital, as between the atoms. At the conduction-band bottom it is so large that the named shells are a poor description. Most metals' empty p shells aren't projected on, so their neighbours' counts and shares take in part of that weight."]}, "run_times": {"this_property": ["Our DFT code, r²SCAN+rVV10 single point with density of states (10 atoms, 5×5×5 k-mesh, 11×11×11 k-mesh for the density of states): 69 s on 16 vCPUs (Intel Xeon)."]}}